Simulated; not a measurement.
{"molecule": "IrF2(NH2)", "what": "How amidodifluoroiridium ionises, takes up an electron and breaks into ions, in the gas", "formula": "H2F2IrN", "ligands": {"NH2": "amido"}, "about": "Each species is calculated as one molecule in vacuum, in its lowest form found. Molecules are chosen to fill series, and some have never been made.", "series": ["The ions of MF2(NH2), in the gas", "The ions of IrF2X, in the gas", "The ions of IrFₙ(NH2), in the gas", "The ions of IrF₃₋ₙ(NH2)ₙ, in the gas", "Ions by the loss of F from MF2(NH2), in the gas", "Ions by the loss of F from IrF2X, in the gas", "Ions by the loss of F from IrFₙ(NH2), in the gas", "Ions by the loss of NH2 from MF2(NH2), in the gas", "Ions by the loss of X from IrF2X, in the gas", "Ions by the loss of NH2 from IrFₙ(NH2), in the gas"], "method": {"program": "PySCF 2.15.1, with density fitting. Our own code converges most of its orbitals, by direct minimisation, moves the atoms, and does some of its sums in a faster order.", "structures": "Relaxed in ωB97X-D3(BJ) and def2-TZVP (def2-SVP on C and H past 12 atoms), with core potentials beyond Kr, and with diffuse s and p functions for an anion. Differences of its forces gave the harmonic vibrations. Hirshfeld's charges and spins rest on spherical, spin-restricted Hartree–Fock atoms in their ground configurations, with fractional fillings.", "search": "A neutral's shapes, conformers and spins were searched with the learned potential OrbMol-v2, and then with DFT. Each ion was relaxed in its likely spins, first in def2-SVP, from the neutral's structure, from forms that the potential proposed and, with up to 8 atoms, from stretched and bent ones. It's the lowest form that any start reached, even if its bonds changed. Other isomers weren't searched for, and may lie lower.", "energies": "Differences of single points on those structures, with all electrons and scalar relativity (X2C), in x2c-TZVPPall with diffuse s, p and d functions (on H, x2c-TZVPall with a diffuse s). Each electronic state is the lowest found in ωB97X-D3(BJ), and the other methods start from it. Open shells are unrestricted, and so is a singlet where that was found to lower it. The main method is ωB97M-V, whose VV10 term is added after convergence, and B2GP-PLYP is a double hybrid. Each species has the spin that is lowest in ωB97M-V, unless all three other functionals put another lower. PBE0, and r²SCAN more so, tend to spread a hole or an extra electron too widely, which makes such ions too stable. An anion counts only if it holds its electron, in ωB97M-V and at its own structure, since the energy of one that doesn't depends on the basis.", "CCSD(T)": "On BHandHLYP's determinant of the same state, in x2c-QZVPPall with diffuse s to f functions (on H, x2c-TZVPPall with diffuse s and p). The empty orbitals are cut to the natural ones with fillings over about 10⁻⁴, and MP2 adds the rest. The valence is correlated, with the outer core of groups 1 to 12 and the filled d shell of groups 13 and 14. It isn't extrapolated to a complete basis.", "shared_terms": "Every method's value includes the same spin–orbit shift, from two-component X2C with Boettger's screening, in a split-valence basis, with 30% exact and 70% non-collinear Slater exchange, whose spin part is scaled where a transition metal's spin would otherwise change. In tests that scaling itself lowered a state by up to 0.14 eV (2% of an ionisation energy), and which states had it isn't recorded. The shift can also miss much of a degenerate level's lowering, which matters most in small radicals of heavy metals. Adiabatic values and thresholds are for 0 K, with the same unscaled zero-point energies. Vertical ones have none. An affinity is positive where the anion lies below the neutral.", "neutrals_whose_search_was_refined_in_PBE0-D3(BJ)_in_dft": ["IrF2(NH2)", "IrF2", "NH2"]}, "checks_against_measurements": ["On 24 measured vertical ionisation energies of transition metals' compounds (d⁰ and d¹⁰ halides and oxides, metallocenes and two carbonyls), ωB97M-V is off by a mean of 0.22 eV (2.3%), which passes the limit of 5% that was set beforehand, as do its trends. It had no case like this one, so this counts as unchecked.", "On 23 measured adiabatic ionisation energies of transition metals' compounds (small oxides, carbonyls, Cp compounds and three monofluorides), ωB97M-V is off by a mean of 0.22 eV (2.9%), which passes the limit of 5% that was set beforehand, as do its trends. It had no case like this one, so this counts as unchecked.", "On 36 measured adiabatic electron affinities of transition metals' compounds (mostly oxides and carbonyls, with only two halides), ωB97M-V is off by a mean of 0.20 eV (9.8%), which passes the limit of 12% that was set beforehand, as do its trends. It had no case like this one, so this counts as unchecked.", "On 14 measured vertical detachment energies (two thirds of them of metal halides' closed-shell anions), ωB97M-V is off by a mean of 0.13 eV (2.7%), but that is too few to judge. It gave no value for 1 more. Its mean signed error is -2.0%, and its largest is 0.22 eV. Its differences between related molecules are 17% off, and 5 of the 5 that are clearly not zero have the right sign. The other methods' mean errors are PBE0-D3(BJ) 11.1% on 14, r²SCAN-D4 15.0% on 14, B2GP-PLYP-D3(BJ) 5.4% on 14, CCSD(T) 1.2% on 14.", "On 16 measured thresholds of dissociative ionisation (of halomethanes, three hydrides and three carbonyls), ωB97M-V is off by a mean of 0.25 eV (2.1%), which passes the limit of 3% that was set beforehand, as do its trends. It had no case like this one, so this counts as unchecked.", "Vertical affinities and the other thresholds have no check of their own."], "check_of_the_search": "120 of these molecules, of up to 25 atoms, were drawn at random and calculated again from other starts, with twice the search. Of 63 main-group ones, 59 kept their ionisation energies and adiabatic affinity within 0.05 eV (about 0.5% of an ionisation energy), and in 1 a value changed by over 0.2 eV or only one search found the ion. Of 57 with a transition metal, 54 kept their ionisation energies and adiabatic affinity within 0.05 eV (about 0.5% of an ionisation energy), and in none a value changed by over 0.2 eV or only one search found the ion.", "check_in_a_second_code": "Psi4 1.11 repeated ωB97M-V's single points for 56 small molecules drawn at random, from its own first guess and with no search for the electronic state. Of 99 adiabatic ionisation energies and affinities, 88 agree within 0.02 eV (about 0.2% of an ionisation energy, or 1% of an affinity), and 9 differ by over 0.1 eV. In 8 of those Psi4's total energies are the higher, as they would be if it stopped in a higher state. The median difference is 0.3 meV. ", "doubts": ["Some of these results are doubtful; see the notes after them."], "ionisation": {"vertical_ionisation_energy": {"eV": {"ωB97M-V": 9.16, "PBE0-D3(BJ)": 9.05, "r²SCAN-D4": 8.77, "B2GP-PLYP-D3(BJ)": 9.21, "CCSD(T)": 9.13}, "agreement": "They agree on its sign, and span 0.44 eV (5% of ωB97M-V's).", "of_which_eV": {"spin–orbit": -0.16}}, "adiabatic_ionisation_energy": {"eV": {"ωB97M-V": 9.03, "PBE0-D3(BJ)": 8.9, "r²SCAN-D4": 8.66, "B2GP-PLYP-D3(BJ)": 9.13, "CCSD(T)": 9.03}, "agreement": "They agree on its sign, and span 0.47 eV (5% of ωB97M-V's).", "of_which_eV": {"zero-point": 0.02, "spin–orbit": -0.03}}, "the_ion's_relaxation_from_the_neutral's_structure_in_ωB97M-V_eV": -0.28, "the_orbital_that_is_emptied_in_ωB97M-V": {"percent_on": {"Ir 5d": 80, "F 2p": 19}, "rms_radius_Å": 1.2, "without_that_electron_it_is_a": "doublet"}}, "attachment": {"vertical_electron_affinity": {"eV": {"ωB97M-V": 0.95, "PBE0-D3(BJ)": 0.9, "r²SCAN-D4": 0.82, "B2GP-PLYP-D3(BJ)": 0.88, "CCSD(T)": 0.9}, "agreement": "They agree on its sign, and span 0.13 eV (14% of ωB97M-V's).", "of_which_eV": {"spin–orbit": 0.14}}, "adiabatic_electron_affinity": {"eV": {"ωB97M-V": 2.12, "PBE0-D3(BJ)": 1.91, "r²SCAN-D4": 1.85, "B2GP-PLYP-D3(BJ)": 1.94, "CCSD(T)": 2.03}, "agreement": "They agree on its sign, and span 0.27 eV (13% of ωB97M-V's).", "of_which_eV": {"zero-point": 0.06, "spin–orbit": 0.09}}, "anion's_vertical_detachment_energy": {"eV": {"ωB97M-V": 2.67, "PBE0-D3(BJ)": 2.52, "r²SCAN-D4": 2.38, "B2GP-PLYP-D3(BJ)": 2.64, "CCSD(T)": 2.66}, "agreement": "They agree on its sign, and span 0.29 eV (11% of ωB97M-V's).", "of_which_eV": {"spin–orbit": -0.07}}, "the_ion's_relaxation_from_the_neutral's_structure_in_ωB97M-V_eV": -1.17, "the_extra_electron's_orbital_in_the_relaxed_anion_in_ωB97M-V": {"percent_on": {"Ir 5d": 74, "N 2p": 19}, "rms_radius_Å": 1.4, "without_that_electron_it_is_a": "triplet"}}, "breaking": {"a_threshold_is": "The least energy that an electron has to bring, for two parts at rest in their lowest forms. An ion can appear later than that, since no barrier or rate of breaking is calculated, and attachment happens only at the molecule's resonances, which aren't calculated either. A negative threshold means that the step gives out energy. To break a bond into neutrals or an ion pair, an electron usually has to excite the molecule first, which can take several eV more than the energy given. Only the breaks that are listed were calculated, and another, such as one within a ligand or the loss of H2 or HX, may need less.", "breaks": [{"parts": [{"species": "IrF(NH2)", "name": "amidofluoroiridium", "spins": {"IrF(NH2)": "doublet", "IrF(NH2)⁺": "triplet", "IrF(NH2)⁻": "triplet"}, "in_ωB97M-V_eV": {"adiabatic ionisation energy": 9.04, "adiabatic electron affinity": 1.9}}, {"species": "F", "name": "fluorine atom", "spins": {"F": "doublet", "F⁺": "triplet", "F⁻": "singlet"}, "in_ωB97M-V_eV": {"adiabatic ionisation energy": 17.43, "adiabatic electron affinity": 3.34}}], "thresholds": [{"bond dissociation energy at 0 K": "IrF2(NH2) → IrF(NH2) + F", "eV": {"ωB97M-V": 3.75, "PBE0-D3(BJ)": 3.77, "r²SCAN-D4": 3.91, "B2GP-PLYP-D3(BJ)": 3.84, "CCSD(T)": 3.74}, "agreement": "They agree on its sign, and span 0.17 eV (5% of ωB97M-V's).", "of_which_eV": {"zero-point": -0.1, "spin–orbit": -0.22}}, {"dissociative ionisation": "e⁻ + IrF2(NH2) → IrF(NH2)⁺ + F + 2 e⁻", "eV": {"ωB97M-V": 12.79, "PBE0-D3(BJ)": 12.76, "r²SCAN-D4": 12.98, "B2GP-PLYP-D3(BJ)": 13.14, "CCSD(T)": 12.9}, "agreement": "They agree on its sign, and span 0.38 eV (3% of ωB97M-V's).", "of_which_eV": {"zero-point": -0.08, "spin–orbit": -0.16}, "dissociation_energy_of_IrF2(NH2)⁺_into_these_in_ωB97M-V_eV": 3.76}, {"dissociative ionisation": "e⁻ + IrF2(NH2) → IrF(NH2) + F⁺ + 2 e⁻", "eV": {"ωB97M-V": 21.18, "PBE0-D3(BJ)": 21.2, "r²SCAN-D4": 21.44, "B2GP-PLYP-D3(BJ)": 21.21, "CCSD(T)": 21.07}, "agreement": "They agree on its sign, and span 0.37 eV (2% of ωB97M-V's).", "of_which_eV": {"zero-point": -0.1, "spin–orbit": -0.22}, "dissociation_energy_of_IrF2(NH2)⁺_into_these_in_ωB97M-V_eV": 12.15}, {"dissociative attachment": "e⁻ + IrF2(NH2) → IrF(NH2)⁻ + F", "eV": {"ωB97M-V": 1.85, "PBE0-D3(BJ)": 1.94, "r²SCAN-D4": 2.16, "B2GP-PLYP-D3(BJ)": 1.9, "CCSD(T)": 1.82}, "agreement": "They agree on its sign, and span 0.34 eV (18% of ωB97M-V's).", "of_which_eV": {"zero-point": -0.15, "spin–orbit": -0.04}, "dissociation_energy_of_IrF2(NH2)⁻_into_these_in_ωB97M-V_eV": 3.97}, {"dissociative attachment": "e⁻ + IrF2(NH2) → IrF(NH2) + F⁻", "eV": {"ωB97M-V": 0.42, "PBE0-D3(BJ)": 0.55, "r²SCAN-D4": 0.62, "B2GP-PLYP-D3(BJ)": 0.49, "CCSD(T)": 0.4}, "agreement": "They agree on its sign, and span 0.22 eV (52% of ωB97M-V's).", "of_which_eV": {"zero-point": -0.1, "spin–orbit": -0.22}, "dissociation_energy_of_IrF2(NH2)⁻_into_these_in_ωB97M-V_eV": 2.53}, {"ion pair": "e⁻ + IrF2(NH2) → IrF(NH2)⁺ + F⁻ + e⁻", "eV": {"ωB97M-V": 9.46, "PBE0-D3(BJ)": 9.54, "r²SCAN-D4": 9.69, "B2GP-PLYP-D3(BJ)": 9.79, "CCSD(T)": 9.55}, "agreement": "They agree on its sign, and span 0.33 eV (3% of ωB97M-V's).", "of_which_eV": {"zero-point": -0.08, "spin–orbit": -0.16}}]}, {"parts": [{"species": "IrF2", "name": "iridium difluoride", "spins": {"IrF2": "quartet", "IrF2⁺": "quintet", "IrF2⁻": "triplet"}, "in_ωB97M-V_eV": {"adiabatic ionisation energy": 10.7, "adiabatic electron affinity": 2.5}}, {"species": "NH2", "name": "amino radical", "spins": {"NH2": "doublet", "NH2⁺": "triplet", "NH2⁻": "singlet"}, "in_ωB97M-V_eV": {"adiabatic ionisation energy": 11.11, "adiabatic electron affinity": 0.67}}], "thresholds": [{"bond dissociation energy at 0 K": "IrF2(NH2) → IrF2 + NH2", "eV": {"ωB97M-V": 2.45, "PBE0-D3(BJ)": 2.64, "r²SCAN-D4": 2.94, "B2GP-PLYP-D3(BJ)": 2.75, "CCSD(T)": 2.7}, "agreement": "They agree on its sign, and span 0.49 eV (20% of ωB97M-V's).", "of_which_eV": {"zero-point": -0.21, "spin–orbit": -0.25}}, {"dissociative ionisation": "e⁻ + IrF2(NH2) → IrF2⁺ + NH2 + 2 e⁻", "eV": {"ωB97M-V": 13.16, "PBE0-D3(BJ)": 13.09, "r²SCAN-D4": 13.05, "B2GP-PLYP-D3(BJ)": 13.31, "CCSD(T)": 13.23}, "agreement": "They agree on its sign, and span 0.26 eV (2% of ωB97M-V's).", "of_which_eV": {"zero-point": -0.21, "spin–orbit": -0.2}, "dissociation_energy_of_IrF2(NH2)⁺_into_these_in_ωB97M-V_eV": 4.12}, {"dissociative ionisation": "e⁻ + IrF2(NH2) → IrF2 + NH2⁺ + 2 e⁻", "eV": {"ωB97M-V": 13.56, "PBE0-D3(BJ)": 13.73, "r²SCAN-D4": 14.02, "B2GP-PLYP-D3(BJ)": 13.83, "CCSD(T)": 13.83}, "agreement": "They agree on its sign, and span 0.46 eV (3% of ωB97M-V's).", "of_which_eV": {"zero-point": -0.28, "spin–orbit": -0.25}, "dissociation_energy_of_IrF2(NH2)⁺_into_these_in_ωB97M-V_eV": 4.53}, {"dissociative attachment": "e⁻ + IrF2(NH2) → IrF2⁻ + NH2", "eV": {"ωB97M-V": -0.05, "PBE0-D3(BJ)": 0.09, "r²SCAN-D4": 0.14, "B2GP-PLYP-D3(BJ)": 0.03, "CCSD(T)": -0.08}, "agreement": "They disagree on its sign, and span 0.22 eV.", "of_which_eV": {"zero-point": -0.23, "spin–orbit": 0.04}, "dissociation_energy_of_IrF2(NH2)⁻_into_these_in_ωB97M-V_eV": 2.07}, {"dissociative attachment": "e⁻ + IrF2(NH2) → IrF2 + NH2⁻", "eV": {"ωB97M-V": 1.78, "PBE0-D3(BJ)": 2.1, "r²SCAN-D4": 2.41, "B2GP-PLYP-D3(BJ)": 2.1, "CCSD(T)": 1.98}, "agreement": "They agree on its sign, and span 0.63 eV (35% of ωB97M-V's).", "of_which_eV": {"zero-point": -0.23, "spin–orbit": -0.25}, "dissociation_energy_of_IrF2(NH2)⁻_into_these_in_ωB97M-V_eV": 3.9}, {"ion pair": "e⁻ + IrF2(NH2) → IrF2⁻ + NH2⁺ + e⁻", "eV": {"ωB97M-V": 11.06, "PBE0-D3(BJ)": 11.18, "r²SCAN-D4": 11.22, "B2GP-PLYP-D3(BJ)": 11.11, "CCSD(T)": 11.05}, "agreement": "They agree on its sign, and span 0.17 eV (2% of ωB97M-V's).", "of_which_eV": {"zero-point": -0.29, "spin–orbit": 0.04}}]}], "notes": ["In ωB97M-V the lowest dissociative ionisation here is e⁻ + IrF2(NH2) → IrF(NH2)⁺ + F + 2 e⁻, at 12.79 eV. It's the lowest in the other methods too.", "In ωB97M-V the lowest dissociative attachment here is e⁻ + IrF2(NH2) → IrF2⁻ + NH2, at -0.05 eV. It's the lowest in the other methods too."]}, "structures": [{"species": "IrF2(NH2)", "spin": "singlet", "spins_relaxed": ["singlet", "triplet"], "electronic_energies_of_other_low_spins_over_this_one_eV": {"triplet": {"ωB97M-V": 0.16, "PBE0-D3(BJ)": 0.15, "r²SCAN-D4": 0.09, "B2GP-PLYP-D3(BJ)": 0.26}}, "in_ωB97X-D3(BJ)": {"parts": [{"part": "Ir", "count": 1, "Hirshfeld_charge_e": 0.32}, {"part": "F", "count": 2, "distances_Å": {"Ir–F": 1.847}, "Hirshfeld_charge_e": -0.21}, {"part": "NH2", "count": 1, "distances_Å": {"Ir–N": 1.79}, "Hirshfeld_charge_e": 0.11}], "angles_degrees": {"F–Ir–F": [128], "F–Ir–N": [116]}, "zero_point_energy_eV": 0.843, "harmonic_wavenumbers_cm⁻¹": "169 191 201 595 665 679 687 848 857 1568 3513 3629", "atoms_Å": "Ir 0.000 0.000 0.000; F -0.641 0.537 -1.647; F 1.743 -0.408 0.453; N -1.209 -0.142 1.311; H -1.438 0.635 1.922; H -1.710 -1.004 1.494"}}, {"species": "IrF2(NH2)⁺", "spin": "doublet", "⟨S²⟩_in_ωB97M-V": 0.76, "spins_relaxed": ["doublet", "quartet"], "electronic_energies_of_other_low_spins_over_this_one_eV": {"quartet": {"ωB97M-V": 0.58, "PBE0-D3(BJ)": 0.57, "r²SCAN-D4": 0.6, "B2GP-PLYP-D3(BJ)": 0.65}}, "starts_relaxed": {"by the learned potential": 48, "by DFT": 14}, "in_ωB97X-D3(BJ)": {"parts": [{"part": "Ir", "count": 1, "Hirshfeld_charge_e": 0.77, "Hirshfeld_spin": 0.81}, {"part": "F", "count": 2, "distances_Å": {"Ir–F": 1.786}, "Hirshfeld_charge_e": -0.07, "Hirshfeld_spin": 0.13}, {"part": "NH2", "count": 1, "distances_Å": {"Ir–N": 1.776}, "Hirshfeld_charge_e": 0.36, "Hirshfeld_spin": -0.07}], "angles_degrees": {"F–Ir–F": [142], "F–Ir–N": [109]}, "zero_point_energy_eV": 0.865, "harmonic_wavenumbers_cm⁻¹": "192 200 232 575 762 774 829 888 921 1581 3440 3562", "atoms_Å": "Ir 0.000 0.000 0.000; F -0.988 0.514 -1.397; F 1.678 -0.397 0.466; N -1.054 -0.175 1.419; H -1.235 0.605 2.054; H -1.512 -1.059 1.646"}}, {"species": "IrF2(NH2)⁻", "spin": "doublet", "⟨S²⟩_in_ωB97M-V": 0.76, "spins_relaxed": ["doublet", "quartet"], "starts_relaxed": {"by the learned potential": 44, "by DFT": 15}, "in_ωB97X-D3(BJ)": {"parts": [{"part": "Ir", "count": 1, "Hirshfeld_charge_e": 0.0, "Hirshfeld_spin": 0.88}, {"part": "F", "count": 2, "distances_Å": {"Ir–F": 1.956}, "Hirshfeld_charge_e": -0.38, "Hirshfeld_spin": 0.07}, {"part": "NH2", "count": 1, "distances_Å": {"Ir–N": 1.968}, "Hirshfeld_charge_e": -0.25, "Hirshfeld_spin": -0.01}], "angles_degrees": {"F–Ir–F": [176], "F–Ir–N": [90, 93]}, "zero_point_energy_eV": 0.787, "harmonic_wavenumbers_cm⁻¹": "53 151 214 222 533 551 633 839 973 1561 3437 3528", "atoms_Å": "Ir 0.000 0.000 0.000; F -1.352 0.030 -1.413; F 1.439 -0.086 1.319; N -1.414 -0.043 1.367; H -1.102 -0.672 2.106; H -2.222 -0.493 0.937"}}], "notes_on_the_results": {"doubts": ["In the reference determinant of B2GP-PLYP-D3(BJ), IrF2(NH2)⁺ is a mixture of spins (⟨S²⟩ is 0.95, against 0.75 for a pure doublet), which makes B2GP-PLYP-D3(BJ) less sure.", "The quartet of IrF(NH2) lies too close to its doublet to be sure of its spin.", "In the reference determinant of B2GP-PLYP-D3(BJ), IrF(NH2) is a mixture of spins (⟨S²⟩ is 1.01, against 0.75 for a pure doublet), which makes B2GP-PLYP-D3(BJ) less sure.", "In the reference determinant of B2GP-PLYP-D3(BJ), IrF(NH2)⁺ is a mixture of spins (⟨S²⟩ is 2.36, against 2.00 for a pure triplet), which makes B2GP-PLYP-D3(BJ) less sure.", "In the reference determinant of B2GP-PLYP-D3(BJ), IrF2(NH2)⁺ at the neutral's structure is a mixture of spins (⟨S²⟩ is 0.92, against 0.75 for a pure doublet), which makes B2GP-PLYP-D3(BJ) less sure."]}, "run_times": ["ωB97X-D3(BJ) relaxations of a neutral species, with its vibrations, and its single points in four functionals and with spin–orbit coupling, and its ions at that structure, its Hartree–Fock orbitals and its dipole in small fields, in PySCF, 5 runs (1 to 6 atoms): 14 to 1,049 s each on 4 vCPUs (AMD EPYC).", "CCSD(T) in a quadruple-zeta basis, in PySCF, 6 runs (6 atoms): 162 to 731 s each on 16 vCPUs (AMD EPYC, Intel Xeon).", "search over the ions' shapes, conformers and spins, with the learned potential OrbMol-v2, 4 runs (3 to 6 atoms): 16 to 58 s each on 4 vCPUs (AMD EPYC).", "ωB97X-D3(BJ) relaxations of a cation, with its vibrations, and its single points in four functionals and with spin–orbit coupling, in PySCF, 5 runs (1 to 6 atoms): 10 to 1,248 s each on 4 vCPUs (AMD EPYC, Intel Xeon).", "ωB97X-D3(BJ) relaxations of an anion, with its vibrations, and its single points in four functionals and with spin–orbit coupling, in PySCF, 5 runs (1 to 6 atoms): 13 to 1,557 s each on 4 vCPUs (AMD EPYC).", "search over shapes, conformers and spins, with the learned potential OrbMol-v2 (5 atoms): 20 s on 4 vCPUs (AMD EPYC).", "CCSD(T) in a quadruple-zeta basis, in PySCF, 12 runs (3 to 5 atoms): 234 to 685 s each on 8 vCPUs (AMD EPYC).", "CCSD(T) in a quadruple-zeta basis, in PySCF, 6 runs (1 to 3 atoms): 7 to 10 s each on 4 vCPUs (AMD EPYC)."]}